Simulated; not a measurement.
{"formula": "Y2IrPt3Al4", "space_group": "P-4m2", "property": "plasma frequency and Fermi velocity", "method": {"name": "r²SCAN", "program": "The DFT code and BoltzTraP2 26.3.1", "known_error": "In our tests on 28 metals, its plasma frequencies missed the measured ones by 13% in the median and were mostly too high, most of all in the magnets Fe and FeSn, at 1.7 and 2.6 times the measured."}, "notes": ["BoltzTraP2 interpolated the bands from 288 irreducible k-points. The sums over the Fermi surface are at 300 K, without spin–orbit coupling. The plasma frequency is Drude's, unscreened. All electrons are taken to have one mean free path λ, which isn't calculated. Correlations that make electrons heavier are left out."], "values": {"plasma_frequency_eV": 4.3, "rms_fermi_velocity_1e5_m_per_s": 4.31, "resistivity_times_mean_free_path_1e-16_ohm_m2": 13.8, "lowest_plasma_frequency_eV": 3.54, "highest_plasma_frequency_eV": 4.63, "resistivity_times_mean_free_path_along_best_axis_1e-16_ohm_m2": 11.8, "resistivity_times_mean_free_path_along_worst_axis_1e-16_ohm_m2": 21.0}, "structure": {"cell": {"a": 4.186, "c": 10.324}, "sites": [["Y", "2g", 0, 0.5, 0.2436], ["Ir", "1a", 0, 0, 0], ["Pt", "1b", 0.5, 0.5, 0], ["Pt", "2g", 0, 0.5, 0.6359], ["Al", "1c", 0.5, 0.5, 0.5], ["Al", "1d", 0, 0, 0.5], ["Al", "2g", 0, 0.5, 0.8729]], "relaxed_in": "r²SCAN", "starting_structure": "a calculated one from the Alexandria database"}, "ground_state": {"method": "r²SCAN", "program": "dft", "energy_above_hull_meV_per_atom": 15, "magnetic_order": "none"}, "notes_on_the_results": {"notes": ["The plasma frequency is 4.63 eV in the ab plane and 3.54 along c, with a root mean square of 4.30. On their own k-mesh, these sums have 0.69 states per eV and atom at the Fermi level.", "The resistivity times λ is 11.8 × 10⁻¹⁶ Ω m² in the ab plane and 21.0 along c, with a harmonic mean of 13.8."]}, "run_times": {"this_property": ["r²SCAN single point with band energies (10 atoms, 256 k-points, bands at 50 k-points): 19 s on 4 vCPUs (AMD EPYC).", "r²SCAN single point with band energies, 4 runs (10 atoms, 256 k-points): from 12 s (bands at 126 k-points) to 21 s (bands at 320 k-points) on 16 vCPUs (AMD EPYC), summing to 65 s.", "BoltzTraP2, band interpolation and Boltzmann transport, 3 runs (10 atoms, 9 bands): from 9 s (50 irreducible k-points) to 10 s (288 irreducible k-points) on 4 vCPUs (AMD EPYC), summing to 29 s.", "Together these used 21 vCPU-minutes."]}}